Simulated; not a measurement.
{"fragment": "MoF", "formula": "MoF", "covered_by": "O*, 7 in the cell, or 6.2 a nm²", "face": "Mo(110)", "about": "Part of a network of reactions for the thermal atomic layer deposition of Mo on itself. The slab was cut from the crystal at rev-vdW-DF2's lattice (a = 3.149 Å), and is 6.7 Å thick, with its lowest 50% of atoms held. In rev-vdW-DF2's tests of this slab with Cl, CO and an adatom, a finer k-mesh than the energies' moved an energy of adsorption by up to 0.03 eV (1.5%), a wider cell (where the site was the same) by 0.02 eV (0.8%), and more held layers by 0.02 eV (0.9%), where the percentages are of those energies' mean size. ", "method": "Plane-wave PAW DFT in our DFT code. rev-vdW-DF2 made the structures and vibrations, from starts that learned potentials proposed, and r²SCAN+rVV10, optB88-vdW and RPBE are single points on those structures. optB88-vdW is close kin to rev-vdW-DF2, so their agreement shows little. RPBE has no dispersion, so it binds large fragments too weakly, to the slab and to each other. A star marks what is adsorbed. Energies are electronic, with no zero-point energy unless they say so. PET-MAD ran with D3 dispersion. The slab is Mo64, with its lowest 32 atoms held, in a cell of 1.12 nm² by 22.5 Å, with a dipole correction. Its k-mesh is 2×2 shifted for structures and 3×3 for energies, which are extrapolated from a Gaussian smearing of 0.2 eV. Each energy had a search for lower electronic states. rev-vdW-DF2's also tested for a magnet, and the other methods have spin only where it found one. In a bond or a structure the slab's atoms are marked (s) and the layer's (l), and z is from the slab's highest atom under the layer alone. Atoms count as bonded within 1.22 times the sum of their covalent radii plus 0.1 Å, and hollows of different stacking aren't told apart. Wavenumbers are with the slab held still, so by the reduced mass the stretch of a bond to one of its atoms is too low, by up to about half where that atom is much the lighter. The layer is held still too, so the stretch of a heavy atom's bond to one of its light atoms can be several times too low. The layer's copies are spectators, and whatever the equation names is added to them. Every structure has that same count, which stay whole on the slab but are arranged anew, and its energy is taken against the layer alone, as its own search arranged it, which needn't be the lowest way. What is added can squeeze the spectators into the rest of a small cell, which can cost more than on a wide face at this coverage. Only a metal atom that is added, bare or in a complex, may bond to spectators, and not if one of its ligands is their like. Any other bond to one counts as another species, and so as another step. Whether such a layer would form, or last at a process's temperature, isn't tested here.", "the_layer_alone_in_rev-vdW-DF2": {"copies_by_their_bonds": {"O to 3 Mo": 7}}, "known_errors": ["Against 9 binding energies of H, O and small molecules on Ru, Rh and Ir, derived from measurements, the mean absolute error was 0.33 eV (29% of the mean size) in rev-vdW-DF2, 0.49 (43%) in r²SCAN+rVV10, 0.33 (29%) in optB88-vdW and 0.29 (25%) in RPBE. In rev-vdW-DF2, all of them were too strong. RPBE's error is mostly that of NH₃ and two alkanes, which it binds too weakly or not at all. In rev-vdW-DF2, 7 differences between them of over 0.2 eV (0.61 on average) were 25% off, and 100% had the right sign. So rev-vdW-DF2 missed our pass mark (0.2 eV and 25%, with differences under 50% off and 85% right in sign). Trends between faces are barely tested. No measured case had a halogen, a precursor or a large ligand, or was on Mo or a compound.", "In all 26 whole reactions that were checked against tabulated enthalpies (of metal halides, carbonyls and RuO₄), all four methods put the way from the gaseous precursor to the film too far uphill, by a mean 1.6 to 1.9 eV a molecule (47% to 57% of the mean size). Their spread doesn't show this error, and how it's shared among the steps is unknown.", "That check is of clean faces. Among spectators only two values were checked, water's binding among O on Ru and CO's barrier to burning among O on Rh (with 0.44 of a layer, against the measured 0.5), and the mean absolute error was 0.18 eV (20% of the mean size) in rev-vdW-DF2, 0.33 (37%) in r²SCAN+rVV10, 0.18 (21%) in optB88-vdW and 0.27 (30%) in RPBE. These are too few for a pass.", "A lower arrangement may exist. A fragment that is no step's reactant has seldom had such a start.", "Of 161 random states and tops on covered faces, a search twice as long from another seed found one lower by over 0.1 eV for 29 (18%), by 1.12 eV at most, and only a higher one for 25. It found one for 1 of the 2 that had none.", "In 14 random cases with no spin in the narrower cells, VASP's r²SCAN+rVV10 gave the saddles' heights over their two ends within 0.008 eV of this program's on average (1.0% of their mean size), and 0.04 eV at worst."], "search": "The learned potential PET-MAD relaxed 56 starts, and then 32 changes to the lowest. Some were set aside, as it broke up (3 starts). Another learned potential relaxed the lowest again. DFT relaxed 3 of the proposed structures.", "reaction": "Mo(solid) + HF(g) → MoF* + 0.5 H2(g)", "its_energy_eV": {"covered": {"rev-vdW-DF2": 0.38, "r²SCAN+rVV10": 0.38, "optB88-vdW": 0.25, "RPBE": 0.55, "range": "0.30 eV, 77% of their mean size (0.13 eV without RPBE)", "signs": "agree"}, "clean": {"rev-vdW-DF2": -0.33, "r²SCAN+rVV10": -0.41, "optB88-vdW": -0.49, "RPBE": -0.34}}, "rise_from_the_clean_face_eV": {"rev-vdW-DF2": 0.71, "r²SCAN+rVV10": 0.79, "optB88-vdW": 0.75, "RPBE": 0.89, "range": "0.18 eV, 23% of their mean size (0.08 eV without RPBE)", "signs": "agree"}, "in_rev-vdW-DF2": {"bonded": "Mo to 4 Mo; Mo to a spectator's O", "bonded_on_the_clean_face": "Mo to 4 Mo", "bonds_to_the_slab_Å": {"Mo1–Mo(s)": [2.44, 2.56, 2.82, 2.94]}, "own_bonds_Å": {"Mo1–F2": 1.87}, "bader_charge_e": 0.27, "bader_charges_e": {"Mo1": 0.89, "F2": -0.62}, "work_function_eV": {"the_layer_alone": 5.21, "with_it": 5.4}, "wavenumbers_cm-1": "58 83 170 204 208 637", "to_the_nearest_spectators_Å": ["Mo1–O(l) 2.06", "Mo1–O(l) 3.45", "Mo1–O(l) 3.48"], "structure_Å": "Mo1 0.00 0.00 1.89; F2 0.23 -0.99 3.47; Mo(s) -0.83 -1.38 0.06; Mo(s) -1.72 1.17 -0.01; Mo(s) 1.79 -1.33 -0.01; Mo(s) 1.13 1.21 -0.06; O(l) -0.26 1.95 1.29; O(l) 2.49 2.25 1.10; O(l) -1.29 -3.13 1.12"}, "run_times": ["a search for a fragment's layers with the learned potential PET-MAD (89 atoms): 1,288 s on 16 vCPUs (AMD EPYC).", "anneals by molecular dynamics, and relaxations with a learned potential, and not DFT (71 atoms): 128 s on one shared H100.", "relaxations with a learned potential, and not DFT, 2 runs (71 to 73 atoms): 1 to 2 s each on one shared H100.", "rev-vdW-DF2 relaxation of a slab in our DFT code, 7 runs (71 to 73 atoms): 40 to 426 s each on 16 vCPUs (AMD EPYC, Intel Xeon).", "rev-vdW-DF2 single point on a slab in our DFT code, with a search for lower electronic states, 3 runs (71 to 73 atoms): 17 to 370 s each on 16 vCPUs (AMD EPYC).", "a search for a fragment's poses with the learned potential PET-MAD (66 atoms): 68 s on 16 vCPUs (AMD EPYC).", "a search for a fragment's poses among spectators with the learned potential PET-MAD (73 atoms): 112 s on 16 vCPUs (AMD EPYC).", "r²SCAN+rVV10 single point on a slab in our DFT code, with a search for lower electronic states, 2 runs (71 to 73 atoms): 104 to 255 s each on 16 vCPUs (AMD EPYC, Intel Xeon).", "optB88-vdW single point on a slab in our DFT code, with a search for lower electronic states, 2 runs (71 to 73 atoms): 49 to 181 s each on 16 vCPUs (AMD EPYC, Intel Xeon).", "RPBE single point on a slab in our DFT code, with a search for lower electronic states, 2 runs (71 to 73 atoms): 32 to 34 s each on 16 vCPUs (AMD EPYC).", "rev-vdW-DF2 force constants of an adsorbate by finite differences in our DFT code (73 atoms): 137 s on 16 vCPUs (AMD EPYC)."]}